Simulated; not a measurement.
{"formula": "Rb3Ta2AsS11", "space_group": "Cc", "property": "an insulator's quasiparticle gap, as photoemission measures it", "method": {"name": "G₀W₀, starting from the crystal as relaxed in r²SCAN+rVV10", "program": "dft", "settings": {"start": "HSE06"}, "as_run": ["G₀W₀ from HSE06, by the DFT code, on the structure that r²SCAN+rVV10 relaxed in the DFT code, with the screening's full dependence on frequency and without spin–orbit coupling or phonons."], "by_quantity": ["band gap, least direct gap: G₀W₀ from HSE06"], "in_general": "One step of many-body perturbation theory corrects a starting functional's band edges for screened exchange and correlation. Excitons, phonons and spin–orbit coupling, which usually lower absorption edges, are left out. Started from r²SCAN it averaged 0.1 eV above 24 simple solids' measured gaps, and started from HSE06 0.3, scattering by 0.2. From r²SCAN, shallow filled d levels left gaps too narrow, by 1.4 eV in CuCl and 0.5 in ZnO, probably partly because our basis is incomplete. The DFT code calculates the quasiparticle levels. Our own scripts extrapolate them in plane waves and k-points, interpolate the corrections onto the crystal's denser bands, and for heavy atoms may estimate spin–orbit coupling from its effect in r²SCAN."}, "notes": ["G₀W₀ from HSE06, by the DFT code, on the structure that r²SCAN+rVV10 relaxed in the DFT code, with the screening's full dependence on frequency and without spin–orbit coupling or phonons."], "structure": {"cell": {"a": 14.492, "b": 12.793, "c": 9.602, "beta": 99.45}, "sites": [["Rb", "4a", 0, 0.0655, 0], ["Rb", "4a", 0.1175, 0.4188, 0.7573], ["Rb", "4a", 0.2478, 0.0782, 0.6701], ["Ta", "4a", 0.1998, 0.2303, 0.2773], ["Ta", "4a", 0.3851, 0.2928, 0.091], ["As", "4a", 0.4656, 0.1568, 0.8296], ["S", "4a", 0.0317, 0.1672, 0.681], ["S", "4a", 0.0959, 0.3047, 0.074], ["S", "4a", 0.1177, 0.3424, 0.4293], ["S", "4a", 0.1328, 0.0826, 0.3308], ["S", "4a", 0.202, 0.2085, 0.0217], ["S", "4a", 0.2986, 0.4566, 0.0359], ["S", "4a", 0.3052, 0.4057, 0.2415], ["S", "4a", 0.332, 0.2509, 0.473], ["S", "4a", 0.3658, 0.1673, 0.3024], ["S", "4a", 0.3997, 0.3151, 0.8379], ["S", "4a", 0.4012, 0.1032, 0.0196]], "relaxed_in": "r²SCAN+rVV10", "starting_structure": "a measured one from the Crystallography Open Database"}, "values": {"band_gap_by_G₀W₀_from_HSE06_in_eV": 3.56, "least_direct_gap_by_G₀W₀_from_HSE06_in_eV": 3.62, "excess_of_the_least_direct_gap_over_the_band_gap_by_G₀W₀_from_HSE06_in_eV": 0.06}, "notes_on_the_results": {"notes": ["Band gap by G₀W₀: 3.56 eV, indirect, from Γ to the zone-boundary point k = (1, 0, −0.5). The least direct gap is 3.62 eV, at a point near k = (0.71, 0.02, 0.39). Other k-points, in another valley or along a flat band, lie so near an edge in energy that whether the gap is direct is too close to tell. Taken at face value, the valence band is 0.01 eV lower at the zone-boundary point k = (1, 0, 0) than at Γ, and the conduction band is 0.03 eV higher at a point near k = (0.6, 0.2, 0.29) than at the zone-boundary point k = (1, 0, −0.5). Here k is in the reciprocal axes of the conventional cell.", "In HSE06, G₀W₀'s two edge states lie 2.79 eV apart. With bare exact exchange in place of HSE06's exchange and correlation they would lie 8.8 eV apart, so screening takes back 5.3 eV. The quasiparticles' weights Z are 0.78 at the top and 0.80 at the bottom.", "Convergence: 8 k-points, with the screening and the empty bands cut off at 100 eV, give an unconverged 3.54 eV. Extrapolating the mesh, from 4 and 8 points, changes that by −0.02 eV. Extrapolating the basis, by runs with harder PAW files and cutoffs of up to 260 eV on a coarser mesh, from r²SCAN, and by a remainder that is fitted to higher cutoffs in small cells, changes it by +0.04 eV. The numerical error is about ±0.06 eV, mostly from the basis.", "Spin–orbit coupling narrows r²SCAN's gap by 0.02 eV."], "on_the_method": {"caveats": ["The numerical error is about ±0.06 eV, mostly from the basis."], "uncertainty_of_the_calculation": {"band gap": "0.06 eV"}}}, "run_times": {"this_calculation": ["G₀W₀@HSE06 quasiparticle energies with their ground state, 2 runs (34 atoms, 2,128 bands, 100 eV screening cutoff): 45 s (4 k-points) and 2.8 min (2×2×2 k-mesh) on 60 vCPUs (AMD EPYC).", "G₀W₀@r²SCAN quasiparticle energies with their ground state (34 atoms, 1 k-point, 2,128 bands, 100 eV screening cutoff): 59 s on 4 vCPUs (AMD EPYC).", "G₀W₀@r²SCAN quasiparticle energies with their ground state (34 atoms, 1 k-point, 2,307 bands, 105 eV screening cutoff): 29 s on 16 vCPUs (AMD EPYC).", "G₀W₀@r²SCAN quasiparticle energies with their ground state, 2 runs (34 atoms, 1 k-point): 42 s (4,388 bands, 165 eV screening cutoff) and 2.7 min (8,521 bands, 260 eV screening cutoff) on 60 vCPUs (AMD EPYC).", "r²SCAN single point (34 atoms, 12 k-points): 32 s on 4 vCPUs (AMD EPYC).", "r²SCAN single point (34 atoms, 48 k-points): 20 s on 16 vCPUs (AMD EPYC).", "r²SCAN single point with band energies, 4 runs (34 atoms, 12 k-points): from 9 s (bands at 3 k-points) to 46 s (bands at 59 k-points) on 16 vCPUs (AMD EPYC), summing to 1.9 min.", "r²SCAN+SOC single point with band energies (34 atoms, 12 k-points, with a search for the band edges over many further k-points): 63 s on 16 vCPUs (AMD EPYC).", "Together these used 8.1 vCPU-hours."]}}